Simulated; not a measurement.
{"material": "LaAl₀.₅In₀.₅O₃/SrSn₀.₂₅Ti₀.₇₅O₃ on LaAl₀.₅In₀.₅O₃(001)", "family": "junctions of perovskite oxides", "design": {"substrate": "LaAl0.5In0.5O3", "face": "001", "first": "LaAl0.5In0.5O3", "second": "SrSn0.25Ti0.75O3"}, "junction": "LaAl₀.₅In₀.₅O₃/SrSn₀.₂₅Ti₀.₇₅O₃ on LaAl₀.₅In₀.₅O₃(001)", "structure": "perovskite", "substrate": "LaAl₀.₅In₀.₅O₃", "face": "(001)", "method": {"program": "dft", "version": "0.2.0 for most permittivities and relaxations of superlattices", "settings": "PAW at 520 eV. Each layer is relaxed in r²SCAN as a strained bulk crystal. Its band edges are those of a dielectric-dependent hybrid, which is PBE0 with its share of exact exchange set once to the inverse of the layer's electronic permittivity in r²SCAN. r²SCAN adds the shifts from a finer k-mesh and from spin–orbit coupling. The potentials at the atoms of an r²SCAN superlattice line up the two layers, whose middles are held while the interfaces relax, and the barriers are the mean of its two interfaces'."}, "check_against_measurements": {"summary": "The barrier for holes was compared with five measured junctions (Schafranek et al., 2011; Treske et al., 2015; Baniecki et al., 2017; Kim et al., 2019; Hoffmann et al., 2026), which are too few for a verdict. Two of the five are photoemission values that their authors think 0.3 and 0.4 eV too small, and two more junctions were left out since laboratories disagree. Its mean error was 0.58 eV in a value, more than the measured values' mean size of 0.34 eV, and 0.43 eV in a change between two junctions, which beats predicting no change (0.73 eV) only through one of the five. Two barriers calculated as 1.1 eV were measured as 0.16 and 0.30 eV, and one calculated as −0.54 eV as 0.15 eV. HSE06, which hadn't been chosen beforehand, did better on the same five, with 0.37 eV in a value and 0.16 eV in a change. The barrier for electrons did worse than predicting no change, with a mean error of 1.2 eV on six junctions, whose values were derived from valence offsets and gaps, or from tunnelling fits that their authors call underestimates (Kim et al., 2017 and 2019; Cho et al., 2021). Alloys and the gaps are unchecked.", "properties": {"barrier for holes": {"bar": "missed, with too few cases, an error in a change of 0.43 eV, against a bar of 0.35 and 0.73 for predicting no change, and an error in a value of 0.58 eV, against a bar of 0.17", "least_change_taken_as_resolved": "0.75 eV"}}, "failed": {"barrier for electrons": "an error in a change of 0.83 eV, against a bar of 0.13 and 0.27 for predicting no change"}}, "warnings": "An alloy is one small ordered cell, the interfaces are undoped, and the atoms don't vibrate. Whether a layer could be grown, or would relax its strain, separate or take another structure, is untested. Each bulk layer keeps a centre of inversion, so a ferroelectric is calculated unpolarised. The superlattice's free planes can polarise. In five junctions with a titanate, barring their moves in the plane changed the r²SCAN line-up by up to 0.05 eV. Relaxed in the DFT code's r²SCAN, eleven alloys' lattice constants lay from 0.1% below to 0.8% above the interpolated ones, so an alloy's strains can be out by that much. Two B cations in equal amounts are in rock-salt order, whose gap may be far from a random alloy's. The layers share an AO plane at one interface and a BO₂ plane at the other, and the barriers are the mean of the two. Those planes leave no charge even where the cations' valences differ, so any electron gas is left out.", "definitions": "The barrier for electrons is the second layer's conduction edge less the first's, and that for holes is the first's valence edge less the second's. Of the four methods, the last is the result, and the only one that the check against measurements speaks of. The substrate only sets the lattice in the plane. Strain is positive under tension, against a lattice that in an alloy is interpolated linearly between calculated ones.", "barriers_from_the_first_layer_into_the_second_eV": {"r²SCAN": {"electrons": -2.586, "holes": 0.197}, "HSE06": {"electrons": -2.417, "holes": 0.159}, "dielectric-dependent hybrid": {"electrons": -2.509, "holes": -0.011}, "that hybrid with spin–orbit coupling": {"electrons": -2.515, "holes": -0.007}}, "calculated_alignment": "between straddling and staggered, as one barrier is under 0.1 eV", "layers": [{"material": "LaAl₀.₅In₀.₅O₃", "is_an_ordered_model_of_an_alloy": true, "strains_along_the_cell_vectors_in_the_plane_percent": [0.0, 0.0], "principal_strains_in_the_plane_percent": [0.0, 0.0], "strain_along_the_growth_percent": 0.37, "mean_bonds_A": {"In–O": 2.149, "Al–O": 1.924}, "mean_B_O_B_angles_degrees": {"in the plane": 153.9, "across the plane": 152.8}, "electronic_permittivity_r2scan": 4.39, "share_of_exact_exchange": 0.228, "orbitals_of_the_edges_r2scan": {"valence": {"O 2p": 0.946, "In 4d": 0.013, "La 5p": 0.026, "La 5d": 0.009}, "conduction": {"O 2s": 0.239, "O 2p": 0.135, "In 5s": 0.248, "Al 3s": 0.065, "La 5s": 0.021, "La 6s": 0.175, "La 5d": 0.028, "La 4f": 0.09}}, "gap_eV": {"r²SCAN": 4.781, "HSE06": 5.745, "dielectric-dependent hybrid": 6.272, "that hybrid with spin–orbit coupling": 6.271}, "structure_before_relaxing_A": {"symbols": ["O", "O", "O", "O", "O", "O", "O", "O", "O", "O", "O", "O", "In", "Al", "Al", "In", "La", "La", "La", "La"], "cell": [[5.601, 0.0, 0.0], [0.0, 5.601, 0.0], [0.0, 0.0, 7.921]], "positions": [[1.260225, 1.540275, -0.198025], [4.060725, 1.260225, 0.198025], [1.540275, 4.340775, -0.198025], [4.340775, 4.060725, 0.198025], [0.28005, 0.0, 1.98025], [2.52045, 2.8005, 1.98025], [1.260225, 1.540275, 4.158525], [4.060725, 1.260225, 3.762475], [1.540275, 4.340775, 4.158525], [4.340775, 4.060725, 3.762475], [-0.28005, 0.0, 5.94075], [3.08055, 2.8005, 5.94075], [0.0, 0.0, 0.0], [2.8005, 2.8005, 0.0], [0.0, 0.0, 3.9605], [2.8005, 2.8005, 3.9605], [2.8005, 0.0, 1.98025], [0.0, 2.8005, 1.98025], [2.8005, 0.0, 5.94075], [0.0, 2.8005, 5.94075]]}, "structure_after_relaxing_A": {"symbols": ["O", "O", "O", "O", "O", "O", "O", "O", "O", "O", "O", "O", "In", "Al", "Al", "In", "La", "La", "La", "La"], "cell": [[5.601, 0.0, 0.0], [0.0, 5.601, 0.0], [-0.065713, 0.0, 7.950603]], "positions": [[1.227657, 1.67411, 7.600325], [3.909379, 1.271469, 0.366308], [1.625908, 4.329531, 7.584295], [4.30763, 3.92689, 0.350278], [0.449857, 0.10862, 2.105844], [2.317786, 2.90912, 1.869458], [1.076022, 1.529031, 4.34161], [4.061014, 1.12639, 3.625023], [1.474273, 4.47461, 4.32558], [4.459265, 4.071969, 3.608993], [5.08543, -0.10862, 5.844759], [3.217501, 2.69188, 6.081145], [0.0, 0.0, 0.0], [2.8005, 2.8005, -0.0], [-0.032856, 0.0, 3.975301], [2.767644, 2.8005, 3.975301], [2.83137, -0.180386, 1.980242], [-0.063726, 2.620114, 1.995059], [2.703917, 0.180386, 5.970361], [-0.001986, 2.980886, 5.955544]]}}, {"material": "SrSn₀.₂₅Ti₀.₇₅O₃", "is_an_ordered_model_of_an_alloy": true, "strains_along_the_cell_vectors_in_the_plane_percent": [0.5, 0.5], "principal_strains_in_the_plane_percent": [0.5, 0.5], "strain_along_the_growth_percent": -0.09, "mean_bonds_A": {"Sn–O": 2.042, "Ti–O": 1.968}, "mean_B_O_B_angles_degrees": {"in the plane": 168.5, "across the plane": 171.0}, "electronic_permittivity_r2scan": 5.06, "share_of_exact_exchange": 0.198, "orbitals_of_the_edges_r2scan": {"valence": {"O 2p": 0.998}, "conduction": {"Ti 3d": 0.996}}, "gap_eV": {"r²SCAN": 2.391, "HSE06": 3.487, "dielectric-dependent hybrid": 3.752, "that hybrid with spin–orbit coupling": 3.75}, "structure_before_relaxing_A": {"symbols": ["O", "O", "O", "O", "O", "O", "O", "O", "O", "O", "O", "O", "Sn", "Ti", "Ti", "Ti", "Sr", "Sr", "Sr", "Sr"], "cell": [[5.601, 0.0, 0.0], [0.0, 5.601, 0.0], [0.0, 0.0, 7.858335]], "positions": [[1.260225, 1.540275, -0.196444], [4.060725, 1.260225, 0.196444], [1.540275, 4.340775, -0.196444], [4.340775, 4.060725, 0.196444], [0.280071, 0.0, 1.964584], [2.520429, 2.8005, 1.964584], [1.260225, 1.540275, 4.125611], [4.060725, 1.260225, 3.732724], [1.540275, 4.340775, 4.125611], [4.340775, 4.060725, 3.732724], [-0.280071, 0.0, 5.893751], [3.080571, 2.8005, 5.893751], [0.0, 0.0, 0.0], [2.8005, 2.8005, 0.0], [0.0, 0.0, 3.929167], [2.8005, 2.8005, 3.929167], [2.8005, 0.0, 1.964584], [0.0, 2.8005, 1.964584], [2.8005, 0.0, 5.893751], [0.0, 2.8005, 5.893751]]}, "structure_after_relaxing_A": {"symbols": ["O", "O", "O", "O", "O", "O", "O", "O", "O", "O", "O", "O", "Sn", "Ti", "Ti", "Ti", "Sr", "Sr", "Sr", "Sr"], "cell": [[5.601, 0.0, 0.0], [0.0, 5.601, 0.0], [0.002443, -0.026228, 7.874663]], "positions": [[1.24888, 1.595661, 7.762314], [3.978833, 1.245828, 0.109634], [1.62461, 4.328945, 7.765029], [4.354563, 3.979111, 0.11235], [0.163398, 0.000238, 2.023325], [2.65396, 2.802101, 1.98311], [1.433224, 1.357352, 4.03918], [4.232358, 1.419223, 3.836106], [1.371084, 4.155549, 4.038558], [4.170219, 4.21742, 3.835484], [5.440045, -0.026466, 5.851339], [2.949482, 2.772671, 5.891553], [0.0, 0.0, 0.0], [2.8005, 2.8005, 0.0], [0.001221, -0.013114, 3.937332], [2.801721, 2.787386, 3.937332], [2.797953, -0.030243, 2.021021], [0.007967, 2.77416, 2.021569], [2.805489, 0.004015, 5.853642], [-0.005525, 2.800612, 5.853094]]}}], "superlattice": {"thicknesses_A": {"LaAl₀.₅In₀.₅O₃": 21.9, "SrSn₀.₂₅Ti₀.₇₅O₃": 25.6}, "atoms_held": [1, 3, 6, 8, 11, 14, 17, 20, 23, 26, 29, 31, 34, 36, 39, 42, 45, 48, 51, 53, 56, 59, 63, 66, 70, 73, 76, 79, 82, 85, 89, 92, 95, 98, 102, 105, 108, 111, 115, 118], "structure_before_relaxing_A": {"symbols": ["O", "O", "O", "O", "O", "O", "O", "O", "O", "O", "O", "O", "O", "O", "O", "O", "O", "O", "O", "O", "O", "O", "O", "O", "O", "O", "O", "O", "O", "O", "O", "O", "O", "In", "In", "In", "Al", "Al", "Al", "Al", "Al", "In", "In", "In", "La", "La", "La", "La", "La", "La", "La", "La", "La", "La", "La", "O", "O", "O", "O", "O", "O", "O", "O", "O", "O", "O", "O", "O", "O", "O", "O", "O", "O", "O", "O", "O", "O", "O", "O", "O", "O", "O", "O", "O", "O", "O", "O", "O", "O", "O", "O", "O", "O", "O", "Sn", "Sn", "Sn", "Ti", "Ti", "Ti", "Ti", "Ti", "Ti", "Ti", "Ti", "Ti", "Ti", "Sr", "Sr", "Sr", "Sr", "Sr", "Sr", "Sr", "Sr", "Sr", "Sr", "Sr", "Sr", "Sr"], "cell": [[5.601, 0.0, 0.0], [0.0, 5.601, 0.0], [-0.172771, -0.085241, 47.456813]], "positions": [[1.120599, 1.588869, 47.106535], [1.227657, 1.67411, 7.600325], [1.161944, 1.67411, 15.550928], [3.843666, 1.271469, 8.316911], [3.777953, 1.271469, 16.267514], [1.51885, 4.24429, 47.090505], [1.625908, 4.329531, 7.584295], [1.560195, 4.329531, 15.534898], [4.241917, 3.92689, 8.300881], [4.176204, 3.92689, 16.251484], [0.449857, 0.10862, 2.105844], [0.384144, 0.10862, 10.056447], [0.318431, 0.10862, 18.00705], [2.317786, 2.90912, 1.869458], [2.252073, 2.90912, 9.820061], [2.18636, 2.90912, 17.770664], [1.076022, 1.529031, 4.34161], [1.010309, 1.529031, 12.292213], [0.944596, 1.529031, 20.242816], [4.061014, 1.12639, 3.625023], [3.995301, 1.12639, 11.575626], [3.929588, 1.12639, 19.526229], [1.474273, 4.47461, 4.32558], [1.40856, 4.47461, 12.276183], [1.342847, 4.47461, 20.226786], [4.459265, 4.071969, 3.608993], [4.393552, 4.071969, 11.559596], [4.327839, 4.071969, 19.510199], [5.08543, 5.49238, 5.844759], [5.019717, 5.49238, 13.795362], [3.217501, 2.69188, 6.081145], [3.151788, 2.69188, 14.031748], [3.086075, 2.69188, 21.982351], [-0.0, -0.0, 0.0], [5.535287, -0.0, 7.950603], [5.469574, -0.0, 15.901206], [2.734787, 2.8005, 7.950603], [2.669074, 2.8005, 15.901206], [5.568144, -0.0, 3.975301], [5.502431, -0.0, 11.925904], [5.436718, -0.0, 19.876507], [2.767644, 2.8005, 3.975301], [2.701931, 2.8005, 11.925904], [2.636218, 2.8005, 19.876507], [2.83137, 5.420614, 1.980242], [2.765657, 5.420614, 9.930845], [2.699944, 5.420614, 17.881448], [5.537274, 2.620114, 1.995059], [5.471561, 2.620114, 9.945662], [5.405848, 2.620114, 17.896265], [2.703917, 0.180386, 5.970361], [2.638204, 0.180386, 13.920964], [-0.001986, 2.980886, 5.955544], [5.533301, 2.980886, 13.906147], [5.467588, 2.980886, 21.85675], [1.066337, 1.615332, 23.720475], [1.06878, 1.589104, 31.595138], [1.071223, 1.562876, 39.469801], [3.798733, 1.239271, 23.942458], [3.801176, 1.213043, 31.817121], [3.803619, 1.186815, 39.691784], [3.978833, 1.245828, 0.109634], [1.442067, 4.348616, 23.72319], [1.44451, 4.322388, 31.597853], [1.446953, 4.29616, 39.472516], [4.174463, 3.972554, 23.945174], [4.176906, 3.946326, 31.819837], [4.179349, 3.920098, 39.6945], [4.354563, 3.979111, 0.11235], [-0.016702, -0.006319, 25.856149], [-0.014259, -0.032547, 33.730812], [-0.011816, -0.058775, 41.605475], [2.47386, 2.795544, 25.815934], [2.476303, 2.769316, 33.690597], [2.478746, 2.743088, 41.56526], [1.253124, 1.350795, 27.872004], [1.255567, 1.324567, 35.746667], [1.25801, 1.298339, 43.62133], [4.052258, 1.412666, 27.66893], [4.054701, 1.386438, 35.543593], [4.057144, 1.36021, 43.418256], [1.190984, 4.148992, 27.871382], [1.193427, 4.122764, 35.746045], [1.19587, 4.096536, 43.620708], [3.990119, 4.210863, 27.668308], [3.992562, 4.184635, 35.542971], [3.995005, 4.158407, 43.417634], [5.257502, -0.006795, 21.8095], [5.259945, -0.033023, 29.684163], [5.262388, -0.059251, 37.558826], [5.264831, 5.515521, 45.433489], [2.769382, 2.766114, 29.724377], [2.771825, 2.739886, 37.59904], [2.774268, 2.713658, 45.473703], [5.4209, -0.006557, 23.832824], [5.423343, -0.032785, 31.707487], [5.425786, -0.059013, 39.58215], [2.6204, 2.793943, 23.832824], [2.622843, 2.767715, 31.707487], [2.625286, 2.741487, 39.58215], [2.8005, 2.8005, -0.0], [5.422121, -0.019671, 27.770156], [5.424564, -0.045899, 35.644819], [5.427007, -0.072127, 43.519482], [2.621621, 2.780829, 27.770156], [2.624064, 2.754601, 35.644819], [2.626507, 2.728373, 43.519482], [2.617853, -0.0368, 25.853845], [2.620296, 5.537972, 33.728508], [2.622739, 5.511744, 41.603171], [5.428867, 2.767603, 25.854393], [5.43131, 2.741375, 33.729056], [5.433753, 2.715147, 41.603719], [2.622946, 0.023686, 21.811803], [2.625389, -0.002542, 29.686466], [2.627832, -0.02877, 37.561129], [2.630275, -0.054998, 45.435792], [5.415375, 2.794055, 29.685918], [5.417818, 2.767827, 37.560581], [5.420261, 2.741599, 45.435244]]}, "structure_after_relaxing_A": {"symbols": ["O", "O", "O", "O", "O", "O", "O", "O", "O", "O", "O", "O", "O", "O", "O", "O", "O", "O", "O", "O", "O", "O", "O", "O", "O", "O", "O", "O", "O", "O", "O", "O", "O", "In", "In", "In", "Al", "Al", "Al", "Al", "Al", "In", "In", "In", "La", "La", "La", "La", "La", "La", "La", "La", "La", "La", "La", "O", "O", "O", "O", "O", "O", "O", "O", "O", "O", "O", "O", "O", "O", "O", "O", "O", "O", "O", "O", "O", "O", "O", "O", "O", "O", "O", "O", "O", "O", "O", "O", "O", "O", "O", "O", "O", "O", "O", "Sn", "Sn", "Sn", "Ti", "Ti", "Ti", "Ti", "Ti", "Ti", "Ti", "Ti", "Ti", "Ti", "Sr", "Sr", "Sr", "Sr", "Sr", "Sr", "Sr", "Sr", "Sr", "Sr", "Sr", "Sr", "Sr"], "cell": [[5.601, 0.0, 0.0], [0.0, 5.601, 0.0], [-0.172771, -0.085241, 47.456813]], "positions": [[1.02238, 1.649775, 47.237178], [1.227657, 1.67411, 7.600325], [1.15584, 1.677738, 15.545816], [3.843666, 1.271469, 8.316911], [3.769966, 1.261167, 16.266336], [1.588921, 4.345213, 47.236347], [1.625908, 4.329531, 7.584295], [1.564072, 4.332575, 15.534754], [4.241917, 3.92689, 8.300881], [4.180065, 3.920871, 16.253994], [0.438867, 0.110952, 2.125655], [0.384144, 0.10862, 10.056447], [0.306752, 0.100423, 17.994877], [2.339846, 2.904839, 1.92627], [2.252073, 2.90912, 9.820061], [2.195427, 2.898413, 17.754037], [1.078708, 1.528621, 4.356156], [1.010309, 1.529031, 12.292213], [0.924573, 1.530447, 20.195435], [4.06338, 1.131387, 3.638482], [3.995301, 1.12639, 11.575626], [3.945341, 1.126334, 19.549244], [1.475499, 4.476896, 4.337869], [1.40856, 4.47461, 12.276183], [1.286277, 4.404188, 20.166645], [4.45868, 4.074179, 3.621366], [4.393552, 4.071969, 11.559596], [4.306176, 4.07278, 19.556677], [5.083477, 5.491504, 5.851681], [5.019717, 5.49238, 13.795362], [3.221846, 2.692296, 6.097005], [3.151788, 2.69188, 14.031748], [3.021131, 2.762676, 21.972995], [0.005933, -0.019655, 0.006138], [5.535287, 0.0, 7.950603], [5.467219, 0.000223, 15.89739], [2.734787, 2.8005, 7.950603], [2.670927, 2.797015, 15.897757], [5.564848, -0.001349, 3.988865], [5.502431, 0.0, 11.925904], [5.455413, -0.007463, 19.867144], [2.775341, 2.803001, 4.012835], [2.701931, 2.8005, 11.925904], [2.621163, 2.773829, 19.851758], [2.821486, 5.416347, 1.995247], [2.765657, 5.420614, 9.930845], [2.697437, 5.41451, 17.891345], [5.541859, 2.601828, 2.010642], [5.471561, 2.620114, 9.945662], [5.411923, 2.625274, 17.902164], [2.704497, 0.179688, 5.980406], [2.638204, 0.180386, 13.920964], [0.000602, 2.981621, 5.964329], [5.533301, 2.980886, 13.906147], [5.46457, 2.970127, 21.773737], [1.046741, 1.629512, 23.586353], [1.06878, 1.589104, 31.595138], [1.087519, 1.546345, 39.443056], [3.800318, 1.260625, 24.095279], [3.801176, 1.213043, 31.817121], [3.8227, 1.209998, 39.692446], [3.899892, 1.242464, 0.335899], [1.378941, 4.309244, 23.614986], [1.44451, 4.322388, 31.597853], [1.427877, 4.278107, 39.438822], [4.145495, 4.00859, 24.093221], [4.176906, 3.946326, 31.819837], [4.153793, 3.941649, 39.689973], [4.363345, 3.900904, 0.33826], [0.074851, 0.042808, 25.849165], [-0.014259, -0.032547, 33.730812], [0.031888, -0.092657, 41.5877], [2.381405, 2.822336, 25.831901], [2.476303, 2.769316, 33.690597], [2.433989, 2.73097, 41.54587], [1.241371, 1.401235, 27.91659], [1.255567, 1.324567, 35.746667], [1.208239, 1.320987, 43.641331], [4.014748, 1.420304, 27.642132], [4.054701, 1.386438, 35.543593], [4.029079, 1.317305, 43.335058], [1.204256, 4.202034, 27.908986], [1.193427, 4.122764, 35.746045], [1.250175, 4.10612, 43.643084], [4.031198, 4.217542, 27.633769], [3.992562, 4.184635, 35.542971], [4.00607, 4.101651, 43.338071], [5.064899, -0.106505, 21.809097], [5.235403, -0.006385, 29.682289], [5.262388, -0.059251, 37.558826], [5.153096, 5.468269, 45.369191], [2.789129, 2.789958, 29.727662], [2.771825, 2.739886, 37.59904], [2.887849, 2.670335, 45.46669], [5.400819, 0.018435, 23.816958], [5.423343, -0.032785, 31.707487], [5.42528, -0.055646, 39.580258], [2.660671, 2.806985, 23.865378], [2.622843, 2.767715, 31.707487], [2.617492, 2.748381, 39.563705], [2.739674, 2.80019, -0.076752], [5.432151, -0.11535, 27.765186], [5.424564, -0.045899, 35.644819], [5.411411, 0.036729, 43.51849], [2.612388, 2.683111, 27.778677], [2.624064, 2.754601, 35.644819], [2.631708, 2.829472, 43.469251], [2.625894, -0.097776, 25.879319], [2.620296, 5.537972, 33.728508], [2.616004, 5.547205, 41.571544], [5.426901, 2.716732, 25.870223], [5.43131, 2.741375, 33.729056], [5.432951, 2.748506, 41.572488], [2.579394, 0.123734, 21.813542], [2.630364, -0.036155, 29.700853], [2.627832, -0.02877, 37.561129], [2.618963, 0.025616, 45.383457], [5.407434, 2.763792, 29.69863], [5.417818, 2.767827, 37.560581], [5.420792, 2.824688, 45.386265]]}}, "run_times": ["r²SCAN relaxation of a strained layer in the DFT code, 4 runs (20 atoms): 52 to 59 s each on 16 vCPUs (AMD EPYC, Intel Xeon).", "r²SCAN bands and permittivity of a strained layer in the DFT code, 2 runs (20 atoms): 93 to 132 s each on 16 vCPUs (AMD EPYC, Intel Xeon).", "r²SCAN, HSE06, dielectric-dependent hybrid and spin–orbit levels of a strained layer in the DFT code, 2 runs (20 atoms): 142 to 161 s each on 16 vCPUs (AMD EPYC).", "r²SCAN relaxation of the superlattice (120 atoms): 263 s on 16 vCPUs (AMD EPYC)."]}